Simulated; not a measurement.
{"formula": "ZnO", "space_group": "P6_3mc", "property": "Seebeck coefficient against doping and temperature", "of": {"carriers": "holes"}, "method": {"name": "Boltzmann equation at a constant relaxation time, on r²SCAN's bands with spin–orbit coupling", "program": "The DFT code and BoltzTraP2 26.3.1", "known_error": "In our only tests with gaps over 1 eV in r²SCAN, on three oxides and TiCoSb, whose gaps reach 2.2 eV, it fell short of all 14 measured coefficients, typically by a third. Our checks add no k-points between the lines that a note describes, so a value can occasionally be off by several times what they show, above all where many bands cross near an edge, as in a supercell."}, "notes": ["Each mass is that of one parabolic band with as many holes and the same conductivity or Seebeck coefficient.", "The values without an axis are for grains of all orientations side by side.", "While one sign of carrier conducts, the coefficient depends on how the relaxation time changes with energy, and not on its length. The second set of values has scattering in proportion to the density of states, which in doped crystals missed measurements by more, nearly always falling short, and sometimes had the wrong sign.", "The highest power factor is sought among the dopings of 10¹⁷ to 10²¹ per cm³ that give the coefficient the carriers' own sign, and leave the Fermi level within 0.5 eV of the gap.", "Doping only moves the Fermi level in the static crystal's bands, which is crude at 10²¹ per cm³. Phonon drag and polarons are left out, and whether the crystal can be so doped or so heated isn't calculated.", "The remaining notes are on the crystal's structure and ground state.", "A crystal with this formula and space group has been made, but this one began from another, predicted structure, and needn't have the same arrangement of atoms.", "The gap of an oxide of Zn, Cd, In or tetravalent Sn in r²SCAN is often half the real one."], "caution": "Some of these results are doubtful; see the notes after them.", "structure": {"cell": {"a": 3.223, "c": 20.989}, "sites": [["Zn", "2a", 0, 0, 0], ["Zn", "2b", "1/3", "2/3", 0.1251], ["Zn", "2b", "1/3", "2/3", 0.3749], ["Zn", "2b", "1/3", "2/3", 0.7501], ["O", "2a", 0, 0, 0.094], ["O", "2b", "1/3", "2/3", 0.2191], ["O", "2b", "1/3", "2/3", 0.469], ["O", "2b", "1/3", "2/3", 0.8439]], "relaxed_in": "r²SCAN", "starting_structure": "a calculated one from the Open Quantum Materials Database"}, "values": {"net_doping_per_cm3": [1e+18, 1e+19, 1e+20, 1e+21], "seebeck_coefficient_microvolt_per_K": {"300 K": [638, 441, 255, 103], "600 K": [748, 550, 354, 173], "900 K": [723, 607, 411, 221]}, "seebeck_coefficient_with_scattering_by_density_of_states_microvolt_per_K": {"300 K": [522, 328, 163, 68], "600 K": [666, 470, 279, 124], "900 K": [-498, 485, 344, 168]}, "seebeck_coefficient_by_axis_microvolt_per_K": {"a": {"300 K": [642, 445, 260, 106], "600 K": [753, 555, 359, 176], "900 K": [740, 611, 415, 225]}, "c": {"300 K": [null, null, null, null], "600 K": [null, null, null, null], "900 K": [null, null, null, null]}}, "conductivity_over_relaxation_time_1e18_per_ohm_m_s": {"300 K": [0.011, 0.11, 1.1, 10], "600 K": [0.011, 0.11, 1.0, null], "900 K": [null, null, null, null]}, "conductivity_over_relaxation_time_by_axis_1e18_per_ohm_m_s": {"a": {"300 K": [0.013, 0.13, 1.3, 12], "600 K": [0.012, 0.12, 1.2, 12], "900 K": [0.013, 0.12, 1.2, 12]}, "c": {"300 K": [null, null, null, null], "600 K": [null, null, null, null], "900 K": [null, null, null, null]}}, "undoped_seebeck_coefficient_microvolt_per_K": {"600 K": -808, "900 K": -533}, "undoped_seebeck_coefficient_with_scattering_by_density_of_states_microvolt_per_K": {"600 K": -924, "900 K": -602}, "undoped_seebeck_coefficient_by_axis_microvolt_per_K": {"a": {"600 K": -779, "900 K": -509}, "c": {"600 K": -867, "900 K": -584}}, "undoped_conductivity_over_relaxation_time_1e18_per_ohm_m_s": {"600 K": 0.00012, "900 K": 0.0087}, "undoped_conductivity_over_relaxation_time_by_axis_1e18_per_ohm_m_s": {"a": {"600 K": 0.00012, "900 K": 0.0088}, "c": {"600 K": 0.00012, "900 K": 0.0084}}, "undoped_carriers_of_each_sign_per_cm3": {"600 K": 840000000000000.0, "900 K": 6.6e+16}, "fermi_level_below_the_valence_band_top_eV": {"300 K": [-0.11, -0.05, 0.01, 0.11], "600 K": [-0.3, -0.18, -0.06, 0.09], "900 K": [-0.51, -0.33, -0.15, 0.05]}, "conductivity_mass_in_electron_masses": {"300 K": [2.5, 2.5, 2.5, 2.7], "600 K": [2.7, 2.7, 2.7, null], "900 K": [null, null, null, null]}, "seebeck_mass_in_electron_masses": {"300 K": [3.1, 3.1, 3.3, 3.7], "600 K": [3.6, 3.6, 3.6, 3.8], "900 K": [3.8, 3.8, 3.8, 3.8]}, "highest_power_factor_over_relaxation_time_1e10_W_per_m_K2_s": {"300 K": 11, "600 K": null, "900 K": null}, "doping_at_that_power_factor_per_cm3": {"300 K": 7e+20, "600 K": null, "900 K": null}, "seebeck_coefficient_at_that_power_factor_microvolt_per_K": {"300 K": 120, "600 K": null, "900 K": null}, "gap_of_these_bands_eV": 1.13}, "ground_state": {"method": "r²SCAN", "program": "dft", "energy_above_hull_meV_per_atom": 7, "magnetic_order": "none"}, "notes_on_the_results": {"notes": ["The undoped crystal's own electrons and holes change the coefficient by 10 μV/K or more up to 10¹⁸ per cm³ at 900 K, and the second set's often at heavier doping and lower temperature too. Those values hang on the gap, and on giving electrons and holes the same relaxation time. r²SCAN usually makes a gap too narrow. HSE06 gives these bands a gap of 2.42 eV.", "The bands have a gap of 1.13 eV, against a gap of 1.15 eV without spin–orbit coupling.", "The sums count the calculated bands' states within 1.2 eV of the band edges, with BoltzTraP2's limit on the Fermi function's argument (fd._FD_XMAX) set to 60. For the second set, our script finds the mean squared velocity at each energy in bins of 0.005 meV, on up to eight randomly shifted k-meshes.", "BoltzTraP2 interpolated the bands from 167 k-points that symmetry leaves distinct, and misses further points near the edges by about 2 meV. The crystal's lattice planes lie up to 21.0 Å apart, so each k-point near a band edge was put on a line of 16 across the zone, at right angles to those planes. As a check, the sums were repeated with lines of half as many, and with a Fourier series that is smoother from one line to the next, each time with other random shifts. That changes the given tables of Seebeck coefficients and conductivities by 5% or less, with a coefficient's size taken as at least 86 μV/K and at most 500. Any that it changes by over 5%, or doesn't give, is null, as is an axis's coefficient wherever its conductivity is. So is any mass or power factor that rests on one, or itself changes by over 10%, or whose best doping isn't settled.", "The undoped values hang on the gap, and the coefficient above all on the assumption that electrons and holes have the same relaxation time. At 600 and 900 K they hold only for a perfect crystal, since a real one's defects can outnumber so few carriers. At 300 K so few carriers cross the gap that they aren't given.", "The remaining notes are on the crystal's structure and ground state.", "The crystal lies 7 meV per atom above another structure of this formula, a measured one (COD 2300450) in space group P6_3mc too but with its atoms arranged differently."]}, "run_times": {"this_property": ["r²SCAN+SOC single point with band energies, 3 runs (16 atoms, 98 k-points): from 13 s (bands at 14 k-points) to 20 s (bands at 38 k-points) on 16 vCPUs (AMD EPYC), summing to 47 s.", "r²SCAN+SOC single point with band energies (16 atoms, 98 k-points, bands at 117 k-points): 12 min on 4 vCPUs (Intel Xeon).", "BoltzTraP2, band interpolation and Boltzmann transport, 3 runs (16 atoms, 44 bands): from 42 s (99 irreducible k-points) to 1.7 min (167 irreducible k-points) on 4 vCPUs (AMD EPYC), summing to 4.0 min.", "Together these used 75 vCPU-minutes."]}}